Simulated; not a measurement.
{"title": "H₂O breaking the Si–O back bond of (*O)₂Si(OH)₂, on amorphous SiO₂ with 4.1 OH per nm² (after 1 H₂O), at site 3", "sort": "cleavage of a back bond", "process": "chemical etching, by neutral molecules or atoms in a vacuum, with no ions, light or solvent", "equation": "(*O)₂Si(OH)₂ + H₂O(g) → (*O)Si(OH)₃ + *OH", "notation": "A star marks an atom that is bound to the rest of the solid, a dot a dangling bond, and (g) one molecule or atom in the gas.", "surface": "amorphous SiO₂ with 4.1 OH per nm². The surface had already been through (*O)₃Si(OH) + H₂O(g) → (*O)₂Si(OH)₂ + *OH. Each earlier step gave the lowest such product that a search found, whatever its barrier. The values are those of this slab's site 3 alone, and a glass's other sites can differ widely, even with the same formula.", "molecules": ["H₂O, water"], "series": [{"series": "A molecule breaks one of a surface atom's bonds (the etchant: H₂O; the surface: amorphous SiO₂ with 4.1 OH per nm²; the site: 3; the bond: to *O (a back bond); the atom's end groups: (OH)₂; the atom's bonds to the solid: 2; the earlier steps: 1 × H₂O)", "what_changes": "the proton's relay", "here": "none"}, {"series": "A molecule breaks one of a surface atom's bonds (the etchant: H₂O; the proton's relay: none; the atom's end groups: (OH)₂; the atom's bonds to the solid: 2; the earlier steps: 1 × H₂O; the kind of bond: one to the solid)", "what_changes": "the surface and its site, and where an atom has unlike bonds the one that breaks", "here": "amorphous SiO₂ with 4.1 OH per nm²; site 3; (*O)₂Si(OH)₂; bond to *O (a back bond)"}, {"series": "A molecule breaks one of a surface atom's bonds (the etchant: H₂O; the proton's relay: none; the surface: amorphous SiO₂ with 4.1 OH per nm²; the site: 3; the atom's end groups at first: (OH); the kind of bond: one to the solid; the earlier steps' gas: H₂O)", "what_changes": "the number of earlier steps on that atom", "here": "1, (*O)₂Si(OH)₂, bond to *O (a back bond)"}], "method": {"slab": "The slab was cut from a glass that the learned potential PET-MAD-S 1.6 quenched from the melt, and that r²SCAN+rVV10 relaxed to zero stress. Its lower part is held, and the cut bonds there are capped with H or OH. That potential chose which silanols to condense, and annealed the top, and r²SCAN+rVV10 then chose among several forms. For this record DFT relaxed all but the 34 held atoms of the slab's 104 (Si₂₉H₁₄O₆₁), in a periodic cell of 12.05 by 12.04 Å at 91° (1.45 nm²) that is 25 Å high. The cell's sides and the held atoms' places were set beforehand, with our DFT code, another plane-wave PAW code.", "dft": "Plane-wave PAW DFT in VASP 6.6.1, with a cutoff of 500 eV, the Γ point alone, Gaussian smearing of 0.01 eV and a dipole correction. Each gas is one molecule in a box, at the same cutoff. The PAW datasets are VASP's H_GW, O_GW_new and Si, whose projectors are applied in real space on slabs. Structures were converged on r²SCAN+rVV10's own forces, to 0.03 eV/Å unless a doubt says otherwise, by our optimiser, in which a learned potential only chooses the next point. Each energy is then a single point from a fresh start, with its total moment held at a whole number. Where a closed shell on a slab had orbitals that polarise easily, or a narrow gap, a start with opposed moments was tried too, and a triplet if that won, if the gap was narrow or, in r²SCAN+rVV10, if one atom had filled and empty levels close together. A molecule with a small gap was tried at other total moments. Other methods began from r²SCAN+rVV10's moments, and on a slab kept an open shell's total. The lowest state is given, and that search can miss a lower one. The values in HSE06-D3(BJ), rev-vdW-DF2 and RPBE are such single points on r²SCAN+rVV10's structures, and not those methods' own minima or saddles. RPBE has no dispersion term, so can put a state that dispersion binds, as it does a large adsorbed molecule, far too high. Short launches in RPBE start each run, seed its spins, and print the charges of r²SCAN+rVV10's orbitals, which they then hold still. Their energies and forces, of which VASP can warn, aren't used. HSE06's exact exchange is on VASP's coarser grid (PRECFOCK = Fast), which by an estimate puts about 1% of such cases off by 0.02 to 0.05 eV, or over 10% of a small value.", "search": "Paths were searched with the potential PET-MAD (PET-MAD-S 1.6, learned from r²SCAN without spin), with D3(BJ) added. From 2 choices of reacting atoms it relaxed 179 poses with the bonds half made, tried to climb from 26 of them to saddles, and drove the bonds from 16 other starts, and found 42 paths, repeats included. 7 of the lowest paths were then tried in DFT. The record gives one that runs downhill from the gas if there is one, and otherwise the lowest, preferring those without side reactions. Each saddle has a negative curvature in DFT, and was followed down on both sides. A lower path, or another reaction altogether, may exist. Any barrier between the gas and the path's start wasn't searched for in DFT. Beside those counts, a second search from 40 new starts, with another learned potential, offered DFT two further paths. The path that is given came from it.", "clusters": "A value “on a cluster” is the slab's in HSE06-D3(BJ), plus the named method's less HSE06-D3(BJ)'s on H8O5Si2, which is cut from each structure around the reacting atoms, with H on its 4 cut bonds. A gas is its own cluster. Those runs are PySCF's, all-electron and scalar-relativistic (X2C), with density fitting and no counterpoise correction. The functionals are in x2c-TZVPPall with added diffuse functions, and the VV10 and rVV10 terms are evaluated on densities that were converged without them. CCSD(T) is on restricted Hartree–Fock orbitals in x2c-TZVPPall, with a frozen core, and without the empty natural orbitals that MP2 and HSE06 hardly fill. MP2 adds those orbitals and the step to x2c-QZVPPall with diffuse functions, without extrapolating. Whatever the cluster leaves out, such as most of a molecule's binding by dispersion, stays the hybrid's. As a test of the cut, the change from r²SCAN+rVV10 to HSE06-D3(BJ) in the barrier differs by 0.05 eV between cluster and slab, or 3% of that value. In six steps of deposition, ωB97M-V's values on a cluster lay a mean 0.07 eV (6%) from its values on the whole slab in our DFT code, mostly binding more, and 0.19 eV (25%) for one adsorption.", "zero_point_terms": "They are harmonic, from the vibrations of 11 atoms at and around the reacting bonds, with all the others held. DFT's are from central differences of 0.03 Å, which soften the turning of an X–H, so that a free H₂'s or HF's reads up to about 200i cm⁻¹. "}, "known_errors": ["Where 17 saddles from the same search were set against experiments, mostly for small molecules on silicon and metals, r²SCAN+rVV10's energy from the gas was off by 0.38 eV on average (70% of their mean size), and too low in 16. Against seven measured activation energies of eliminations from silanes, halodisilanes and germanes in the gas, r²SCAN+rVV10 with zero-point terms was off by 0.18 eV on average (8%), and missed our mark on the changes between like reactions (0.28 eV off, or about 100% of their mean size). On those molecules ωB97M-V (7%) and CCSD(T) (5%) met our marks. The highest step of one atom's removal didn't predict the measured activation energies of eight whole etches of Si and SiO₂, and missed our mark. Three of those, all by halogens or their atoms, had a stage for which no path to a stable product was found, and the other five were off by 0.8 eV on average (about 80%). These checks, and any counts of repeated searches, are from calculations in our DFT code, another code. The quickest 26 of 28 steps that were searched afresh in both codes had the same sort of outcome, though in one a search found only a part of the path. Their r²SCAN+rVV10 barriers and other energies differed by a mean 0.018 eV (under 2%), and by at most 0.05 eV but for two reaction energies (0.13 and 0.28 eV), whose searches probably found different products. The other 2 weren't compared.", "In a random 44 steps with a whole barrier, a harder search from another seed moved that by a mean 0.04 eV (3%), and lowered no highest saddle by over 0.05 eV, but in two it found only a barrier 0.3 or 0.5 eV (5 or 48%) higher. Of eight with a partial or stray path, it lowered one by 1.05 eV (75% of those barriers' mean). Of 11 with no barrier, it gave a saddle in one. ", "Energies are electronic ones, extrapolated to no smearing, with no zero-point, thermal or entropy terms and no spin–orbit coupling. They hold for this slab and coverage, and the slab's size wasn't varied for this case.", "A surface that earlier steps prepared may not be in its lowest form. "], "doubts": ["This is one patch of 1.5 nm² of one glass, whose sites differ from each other and from other patches'. It has strained small rings, and hollows about 5 Å deep.", "Some of these results are doubtful; see the notes after them."], "reacting_bonds": {"mechanism_searched": "The reacting Si atom gains OH, and the O atom from which it parts gains H.", "site_and_mechanism": "directly", "bonds_to_form": ["Si79–O105", "O80–H106"], "bonds_to_break": ["O105–H106", "Si79–O80"]}, "outcome": "One saddle was found on the path.", "values": [{"quantity": "barrier", "definition": "The energy of the saddle less that of the adsorbed complex. The path itself starts 0.56 eV above the latter, and no barrier between those two was calculated.", "eV": {"r²SCAN+rVV10": 1.77, "CCSD(T) on a cluster": 1.94, "HSE06-D3(BJ)": 1.82, "rev-vdW-DF2": 1.7, "RPBE": 1.72, "ωB97M-V on a cluster": 1.84}, "agreement": "The slab's 3 methods with dispersion span 0.12 eV, or 7% of r²SCAN+rVV10's value.", "zero_point_term_to_add_eV": {"r²SCAN+rVV10": -0.08}}, {"quantity": "saddle's energy from the gas", "definition": "The energy of the saddle less that of the reactants apart. It's negative where the saddle lies below the gas's level.", "eV": {"r²SCAN+rVV10": 0.98, "CCSD(T) on a cluster": 1.23, "HSE06-D3(BJ)": 1.09, "rev-vdW-DF2": 0.96, "RPBE": 1.36, "ωB97M-V on a cluster": 1.12}, "agreement": "The slab's 3 methods with dispersion agree on the sign, and span 0.13 eV, or 13% of r²SCAN+rVV10's value. RPBE, without dispersion, has the same sign as r²SCAN+rVV10.", "zero_point_term_to_add_eV": {"r²SCAN+rVV10": 0.04}}, {"quantity": "reverse barrier", "definition": "The energy of the saddle less that of the path's end.", "eV": {"r²SCAN+rVV10": 1.43, "CCSD(T) on a cluster": 1.61, "HSE06-D3(BJ)": 1.53, "rev-vdW-DF2": 1.36, "RPBE": 1.64, "ωB97M-V on a cluster": 1.53}, "agreement": "The slab's 3 methods with dispersion span 0.17 eV, or 12% of r²SCAN+rVV10's value.", "zero_point_term_to_add_eV": {"r²SCAN+rVV10": -0.07}}, {"quantity": "adsorption energy", "definition": "The energy of the adsorbed complex less that of the reactants apart. It's negative where the gas binds, before it reacts. Only places near the reacting sites were searched.", "eV": {"r²SCAN+rVV10": -0.8, "CCSD(T) on a cluster": -0.72, "HSE06-D3(BJ)": -0.73, "rev-vdW-DF2": -0.74, "RPBE": -0.36, "ωB97M-V on a cluster": -0.72}, "agreement": "The slab's 3 methods with dispersion agree on the sign, and span 0.07 eV, or 9% of r²SCAN+rVV10's value. RPBE, without dispersion, has the same sign as r²SCAN+rVV10.", "zero_point_term_to_add_eV": {"r²SCAN+rVV10": 0.12}}, {"quantity": "reaction energy", "definition": "The energy of the path's end less that of the reactants apart. It's negative where the step releases energy. The product is the minimum in which this path ends, and may not be the lowest.", "eV": {"r²SCAN+rVV10": -0.46, "CCSD(T) on a cluster": -0.38, "HSE06-D3(BJ)": -0.45, "rev-vdW-DF2": -0.41, "RPBE": -0.28, "ωB97M-V on a cluster": -0.41}, "agreement": "The slab's 3 methods with dispersion agree on the sign, and span 0.05 eV, or 11% of r²SCAN+rVV10's value. RPBE, without dispersion, has the same sign as r²SCAN+rVV10.", "zero_point_term_to_add_eV": {"r²SCAN+rVV10": 0.11}}, {"quantity": "reaction energy to the lowest product found", "definition": "The same equation's energy, to the lowest product found, which another step's search on this surface had reached, and DFT relaxed again here. No path to that product was calculated. This case's series take this value. In it Si79 is bonded to O100, O102, O70 and O105; O80 is bonded to H106 and Si75; O105 is bonded to H107 and Si79; H106 is bonded to O80.", "eV": {"r²SCAN+rVV10": -0.64, "HSE06-D3(BJ)": -0.58, "rev-vdW-DF2": -0.53, "RPBE": -0.26}, "agreement": "The slab's 3 methods with dispersion agree on the sign, and span 0.11 eV, or 17% of r²SCAN+rVV10's value. RPBE, without dispersion, has the same sign as r²SCAN+rVV10."}], "rate_constants": {"about": "log₁₀ of rates in s⁻¹ over one saddle at one site, by harmonic transition-state theory. Each takes its method's energies, and r²SCAN+rVV10's quantum vibrations of the atoms that the zero-point terms cover, with those under 50 cm⁻¹ raised to that. The spread is that of the methods with dispersion. It isn't the whole error, since tunnelling, other paths, anharmonic motion and the other atoms' entropy are left out. None is given where a barrier is too low for the theory, or from a molecule that the method binds by under 3kT. They haven't been checked against measurements, and aren't rates of growth or etching.", "tables": [{"of": "From the gas over the saddle. It's for a free site and an ideal gas at 1 Torr, and holds while adsorbed molecules mostly desorb again. None is given where they would mostly fill the site.", "rates": [{"celsius": 250, "log10_per_second": {"r²SCAN+rVV10": -7.7, "CCSD(T) on a cluster": -10.1, "HSE06-D3(BJ)": -8.8, "rev-vdW-DF2": -7.5, "RPBE": -11.4, "ωB97M-V on a cluster": -9.1}, "spread_in_decades": 2.6}, {"celsius": 600, "log10_per_second": {"r²SCAN+rVV10": -3.8, "CCSD(T) on a cluster": -5.3, "HSE06-D3(BJ)": -4.5, "rev-vdW-DF2": -3.7, "RPBE": -6.1, "ωB97M-V on a cluster": -4.7}, "spread_in_decades": 1.6}]}, {"of": "From the adsorbed complex over the saddle. The molecule can desorb instead, so this doesn't rank gases by how readily they react.", "rates": [{"celsius": 25, "log10_per_second": {"r²SCAN+rVV10": -16.2, "CCSD(T) on a cluster": -19.1, "HSE06-D3(BJ)": -16.9, "rev-vdW-DF2": -14.9, "RPBE": -15.4, "ωB97M-V on a cluster": -17.4}, "spread_in_decades": 4.2}, {"celsius": 250, "log10_per_second": {"r²SCAN+rVV10": -3.9, "CCSD(T) on a cluster": -5.6, "HSE06-D3(BJ)": -4.3, "rev-vdW-DF2": -3.2, "RPBE": -3.5, "ωB97M-V on a cluster": -4.6}, "spread_in_decades": 2.4}, {"celsius": 600, "log10_per_second": {"r²SCAN+rVV10": 2.6, "CCSD(T) on a cluster": 1.6, "HSE06-D3(BJ)": 2.3, "rev-vdW-DF2": 3.0, "RPBE": 2.9, "ωB97M-V on a cluster": 2.2}, "spread_in_decades": 1.4}]}, {"of": "Backwards from the path's end over the saddle.", "rates": [{"celsius": 25, "log10_per_second": {"r²SCAN+rVV10": -10.4, "CCSD(T) on a cluster": -13.4, "HSE06-D3(BJ)": -12.1, "rev-vdW-DF2": -9.3, "RPBE": -13.9, "ωB97M-V on a cluster": -12.1}, "spread_in_decades": 4.1}, {"celsius": 250, "log10_per_second": {"r²SCAN+rVV10": -0.5, "CCSD(T) on a cluster": -2.2, "HSE06-D3(BJ)": -1.5, "rev-vdW-DF2": 0.2, "RPBE": -2.5, "ωB97M-V on a cluster": -1.5}, "spread_in_decades": 2.4}, {"celsius": 600, "log10_per_second": {"r²SCAN+rVV10": 4.8, "CCSD(T) on a cluster": 3.7, "HSE06-D3(BJ)": 4.2, "rev-vdW-DF2": 5.2, "RPBE": 3.6, "ωB97M-V on a cluster": 4.2}, "spread_in_decades": 1.5}]}]}, "states": {"about": "All of these are r²SCAN+rVV10's, unless a key names another method. An atom's number is its place in the cell, and a bonded neighbour is any atom within about 1.3 times the sum of the covalent radii, which at a saddle can be a mere contact. Energies count from the surface before the step, with any arriving gas far away. An imaginary wavenumber is from DFT's curvature along a direction that the optimiser's model gave, so its size is roughly a lower limit. Stiff vibrations are the harmonic ones above 1300 cm⁻¹, of the atoms around the reacting bonds alone. A slab's gap and edges are those of the whole thin slab at its k-points, surface states and underside included, so they aren't the material's own. Where a molecule has no bound empty level, its LUMO is a state of its box. The dipole is the whole cell's, and is positive where its positive end is on top. Bader's charges are from VASP's smooth valence density, in basins that critic2 found, and in tests lay up to 0.23 e from those of our DFT code (about 6% of Si's, and 10% of H's). ", "in_order": [{"state": "the surface before the step", "is": "a minimum", "lengths_Å": {"Si79–O80": 1.63}, "stiff_vibrations_per_cm": [3732, 3772], "bonded_neighbours_Å": {"Si79": "O102 1.62, O100 1.63, O80 1.63, O70 1.64", "O80": "Si75 1.61, Si79 1.63"}, "bader_charges_e": {"Si79": 3.23, "O80": -1.62}, "gap_eV": {"r²SCAN+rVV10": 5.99, "HSE06-D3(BJ)": 7.13}, "band_edges_from_the_vacuum_eV": {"r²SCAN+rVV10": {"highest_filled": -7.89, "lowest_empty": -1.9}, "HSE06-D3(BJ)": {"highest_filled": -8.86, "lowest_empty": -1.73}}, "dipole_e_Å": -0.52, "angles_deg": {"Si79–O80–Si75": 133}}, {"state": "the arriving gas", "is": "a molecule of H₂O", "lengths_Å": {"O105–H106": 0.96}, "stiff_vibrations_per_cm": [1629, 3778, 3882], "bonded_neighbours_Å": {"O105": "H106 0.96, H107 0.96", "H106": "O105 0.96"}, "bader_charges_e": {"O105": -1.25, "H106": 0.62}, "homo_lumo_gap_eV": {"r²SCAN+rVV10": 7.19, "HSE06-D3(BJ)": 7.95}}, {"state": "the adsorbed complex", "is": "a minimum off the path, the lowest that was found with the gas whole, which may lie at another site", "energy_eV": -0.8, "lengths_Å": {"O105–H106": 0.97, "O105–H99": 1.63, "H106–O96": 1.89}, "stiff_vibrations_per_cm": [1669, 3572, 3690, 3725, 3802], "bonded_neighbours_Å": {"O96": "H97 0.97, Si72 1.63", "H99": "O98 1.01", "O105": "H107 0.97, H106 0.97", "H106": "O105 0.97"}, "bader_charges_e": {"O96": -1.48, "H99": 0.7, "O105": -1.32, "H106": 0.67, "sum over the atoms from the gas": 0.02}, "gap_eV": {"r²SCAN+rVV10": 6.02, "HSE06-D3(BJ)": 7.17}, "dipole_e_Å": -0.81}, {"state": "the path's start", "is": "a minimum", "energy_eV": -0.23, "lengths_Å": {"Si79–O105": 3.76, "O80–H106": 2.81, "O105–H106": 0.96, "Si79–O80": 1.63}}, {"state": "the saddle", "is": "a saddle", "energy_eV": 0.98, "lengths_Å": {"Si79–O105": 1.8, "O80–H106": 1.31, "O105–H106": 1.12, "Si79–O80": 1.98}, "angles_deg": {"H106–O105–Si79": 86, "O80–Si79–O105": 70, "O105–H106–O80": 128, "Si79–O80–H106": 74}, "imaginary_wavenumber_per_cm": 710, "stiff_vibrations_per_cm": [2105, 3680, 3730, 3805], "bonded_neighbours_Å": {"Si79": "O70 1.65, O100 1.65, O102 1.67, O105 1.80, O80 1.98", "O80": "Si75 1.61, Si79 1.98", "O105": "H107 0.96, H106 1.12, Si79 1.80", "H106": "O105 1.12"}, "bader_charges_e": {"Si79": 3.23, "O80": -1.55, "O105": -1.41, "H106": 0.68, "sum over the atoms from the gas": -0.04}, "gap_eV": {"r²SCAN+rVV10": 5.77, "HSE06-D3(BJ)": 6.89}, "dipole_e_Å": 0.0}, {"state": "the path's end", "is": "a minimum", "energy_eV": -0.46, "lengths_Å": {"Si79–O105": 1.65, "O80–H106": 0.98, "O105–H106": 1.74, "Si79–O80": 3.58}, "stiff_vibrations_per_cm": [3457, 3574, 3685, 3844], "bonded_neighbours_Å": {"Si79": "O100 1.62, O102 1.62, O70 1.64, O105 1.65", "O80": "H106 0.98, Si75 1.59", "O105": "H107 0.96, Si79 1.65", "H106": "O80 0.98"}, "bader_charges_e": {"Si79": 3.22, "O80": -1.51, "O105": -1.46, "H106": 0.7, "sum over the atoms from the gas": -0.09}, "gap_eV": {"r²SCAN+rVV10": 6.11, "HSE06-D3(BJ)": 7.25}, "dipole_e_Å": -0.34}]}, "structures": {"about": "Positions in Å of the reacting groups and the atoms that hold them, with the vacuum along +z. The minima and saddles are r²SCAN+rVV10's. The slab is periodic in its plane, so two bonded atoms may be printed a cell apart.", "the path's start": "O70 9.64 7.34 14.76; Si75 12.88 8.47 14.51; Si79 10.35 8.08 16.05; O80 11.94 8.35 15.82; O100 9.69 9.55 16.26; O102 10.27 7.10 17.34; O105 12.75 5.29 16.79; H106 13.01 5.75 15.99; H107 12.03 5.81 17.14", "the saddle": "O70 9.73 7.28 14.91; Si75 12.85 8.47 14.53; Si79 10.06 8.12 16.28; O80 11.98 8.35 15.87; O100 10.01 9.77 16.28; O102 8.68 7.92 17.20; O105 11.04 7.13 17.42; H106 11.94 7.59 16.94; H107 10.84 7.24 18.36", "the path's end": "O70 8.93 7.44 15.00; Si75 12.95 8.46 14.64; Si79 8.92 8.13 16.48; O80 12.48 8.38 16.16; O100 9.22 9.72 16.43; O102 7.52 7.85 17.25; O105 10.20 7.43 17.25; H106 11.68 7.92 16.48; H107 10.27 7.57 18.19"}, "notes_on_the_results": {"doubts": ["The path's start lies 0.56 eV above the adsorbed complex. No path up to it was converged, so a higher saddle may lie there."]}, "run_times": ["search for the lowest product with the learned potential PET-MAD and D3(BJ), 2 runs (104 to 107 atoms): 557 to 716 s each on 16 vCPUs (AMD EPYC).", "relaxations with the learned potential PET-MAD and D3(BJ) (104 atoms): 634 s on 8 vCPUs (AMD EPYC).", "search for the step's paths with the learned potential PET-MAD and D3(BJ) (107 atoms): 3,635 s on 16 vCPUs (AMD EPYC).", "starts for a second search with the learned potential PET-MAD and D3(BJ) (107 atoms): 285 s on 8 vCPUs (Intel Xeon).", "searches for saddles and their ends with a learned potential, and not DFT (107 atoms): 58 s on one shared H100.", "single points on a second search's paths with the learned potential PET-MAD and D3(BJ) (107 atoms): 111 s on 4 vCPUs (AMD EPYC).", "single points of a molecule or a capped cluster in HSE06-D3(BJ), ωB97M-V, r²SCAN+rVV10, in a triple-zeta basis, in PySCF, 5 runs (3 to 15 atoms): 12 to 81 s each on 8 vCPUs (AMD EPYC).", "CCSD(T) of a molecule or a capped cluster in a triple-zeta basis, with MP2 in a quadruple-zeta one, in PySCF, 2 runs (3 to 12 atoms): 6 to 103 s each on 8 vCPUs (AMD EPYC).", "CCSD(T) of a molecule or a capped cluster in a triple-zeta basis, with MP2 in a quadruple-zeta one, in PySCF, 3 runs (15 atoms): 202 to 301 s each on 16 vCPUs (Intel Xeon)."]}